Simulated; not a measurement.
{"formula": "Cu2CdSnS4", "space_group": "I-42m", "property": "point defect", "of": {"defect": "Cu vacancy"}, "method": {"name": "DD-RSH-CAM supercell at one k-point, with the atoms relaxed from where r²SCAN left them after a search in PBEsol, and corrected for its size, with r²SCAN's changes of energy in a larger supercell of 128 atoms", "program": "VASP 6.6.1, with our DFT code for the band gap and the permittivities, our DFT code for the step to the valence-band top and the gap's change on relaxing, and pydefect 0.10.1 for the correction", "known_error": "This sort of defect wasn't checked systematically, but donors' levels deeper than 0.1 eV were 0.4 eV from measured ones on average, and anion vacancies' 0.2 eV; those tests had no larger supercell and no relaxation in the hybrid. Any check of this hybrid's levels against measurement, here or in the notes, used r²SCAN's step from the supercell's highest filled level to the valence-band top. None was repeated with the hybrid's own step, which is used here. That step is calculated in our DFT code, and is taken to be the same in VASP."}, "notes": ["Those differ slightly, which adds to the error of any difference between the runs, and can by itself fail a check.", "The remaining notes are on the crystal's structure and ground state.", "r²SCAN puts Cu's and Ag's filled d levels too high, so such a compound's gap is typically 0.6 to 1.1 eV too narrow, and can close."], "caution": "Some of these results are doubtful; see the notes after them.", "values": {"host_band_gap_eV": 1.68, "stable_charges": [0, -1], "transition_levels": [{"charges": "0/-1", "above_valence_band_eV": 0.82, "below_conduction_band_eV": 0.86}], "capture_of_a_carrier": {"charge_before": 0, "captures": "electron", "zero_phonon_line_eV": 0.86, "relaxation_energy_eV": 0.16, "mean_phonon_energy_meV": 32, "huang_rhys_factor": null, "classical_barrier_to_nonradiative_capture_eV": null, "emission_peak_if_radiative_eV": 0.7, "emission_width_at_300_K_eV": 0.23}}, "structure": {"cell": {"a": 5.582, "c": 10.882}, "sites": [["Cu", "4d", 0, 0.5, 0.25], ["Cd", "2a", 0, 0, 0], ["Sn", "2b", 0, 0, 0.5], ["S", "8i", 0.2416, 0.2416, 0.3603]], "relaxed_in": "r²SCAN", "starting_structure": "a calculated one from the Materials Project"}, "ground_state": {"method": "r²SCAN", "program": "our DFT code", "energy_above_hull_meV_per_atom": 6, "magnetic_order": "none"}, "notes_on_the_results": {"notes": ["Charges from +1 to −1 were calculated, in a supercell of 48 atoms whose images lie 10.4 Å apart. There, at one mean-value k-point, away from Γ, VASP relaxed six defect structures with PBEsol, and then, with r²SCAN, the best at each charge that the defect held. A relaxation stops, often at its first step in the second functional, once it is predicted to gain under 4 meV more in the first or 8 meV in the second, and that gain is counted. One that runs out of steps may have up to 50 meV left. The size correction (after Kumagai and Oba) uses a static permittivity of 11.6 to 11.7 by axis, from our DFT code's perturbation theory with r²SCAN. That functional gives this crystal a direct gap of only 0.29 eV, so the permittivity is a rough one, from a coarse k-mesh that avoids the points of high symmetry.", "VASP then relaxed the perfect cell and two of the defect's structures in DD-RSH-CAM, on the same lattice. The perfect cell's atoms moved by up to 0.09 Å, which gained 0.40 eV, and the defect's structures were given the same moves beforehand. The valence-band top is the perfect cell's highest level, moved by DD-RSH-CAM's own step from its k-point to the true top. The gap of 1.68 eV is DD-RSH-CAM's by our DFT code on r²SCAN's structure, plus the 0.20 eV by which relaxing widened it in the crystal's own cell. These values leave out spin–orbit coupling, which narrows the ground state's gap by 0.03 eV. The step from the perfect cell's highest filled level to the valence-band top is 0.16 eV, by two DD-RSH-CAM runs in our DFT code: the relaxed perfect supercell at its one k-point, and the crystal's own cell on a k-mesh, with its atoms given that part of the supercell's moves which keeps the crystal's symmetry. Having only one k-point shifts that level, usually downwards through the exact exchange, and counting the step from it cancels that error. DD-RSH-CAM's share of exact exchange falls from 100% at short range to 10% at long range, which is the inverse of the crystal's electronic permittivity, and is half way between at 0.4 Å. In our tests DD-RSH-CAM gives Cu₂O its measured gap, but makes those of CuCl, CuBr and CuI 0.5 to 0.8 eV too wide.", "With r²SCAN, VASP also relaxed the states that are stable or nearly so in a larger supercell, of 128 atoms whose images lie 15.6 Å apart, and corrected them likewise. That changed their energies by +0.01 eV at −1. DD-RSH-CAM wasn't run in that cell, and its energies at those charges are given the same changes.", "As the Fermi level rises through the gap, the defect's charge goes from 0 to −1. (0/−1) lies 0.82 eV above the valence-band top and 0.86 eV below the conduction-band bottom. No positive state was found to be stable in the gap.", "Counting from the valence-band top, the study from r²SCAN's energies, in HSE06's gap of 1.1 eV, has (0/−1) shallow, about 0.06 eV from the valence-band top by a hydrogen-like model.", "At a charge of −1, its 4 nearest S (at first 2.34 Å away) move about 0.1 Å inwards. At a charge of 0, with one unpaired electron and 91% of the atoms' spin on one Cu, its 4 nearest S (at first 2.34 Å away) move about 0.1 Å inwards.", "The defect's own relaxation in DD-RSH-CAM gained 0.67 eV at 0 and 0.05 eV at −1.", "At a charge of 0 the defect can capture an electron from the conduction-band bottom, which frees 0.86 eV. The atoms then move, by 1.5 amu^½ Å in mass-weighted distance, and give 0.16 eV to phonons, so the emission peaks at 0.70 eV. Of that relaxation, 0.05 eV is the correction for the cell's size, mostly for the ions' polarisation beyond it. The motion and its forces are only those within the cell. By the forces that set off that motion, the phonons' mean energy is 32 meV. That makes the band 0.17 eV wide at half its height in the cold, and 0.23 eV at 300 K. The classical barrier to capture and the Huang–Rhys factor are too sensitive to the small forces that were left on the initial structure to be given. Any error in DD-RSH-CAM's gap passes into these energies. Stiff modes rule the phonons' mean energy, so a Huang–Rhys factor made from it would be a lower bound. This hybrid's light wasn't checked against measurement."]}, "run_times": {"this_property": ["Our DFT code, r²SCAN DFPT permittivity and Born charges with their ground state (8 atoms, 245 k-points, 10×10×10 k-mesh for the density and further k-points of its own for the field's response): 46 s on 16 vCPUs (AMD EPYC).", "Our DFT code, RPA@r²SCAN dielectric matrix at one q-point with its ground state (8 atoms, 4 k-points, 707 empty bands, 150 eV screening cutoff): 16 s on 16 vCPUs (AMD EPYC).", "Our DFT code, DD-RSH-CAM single point (8 atoms, 5×5×5 k-mesh): 85 s on 16 vCPUs (AMD EPYC).", "Our DFT code, DD-RSH-CAM's screened stand-in single point with band energies (8 atoms, 5×5×5 k-mesh, bands at 2 k-points): 78 s on 16 vCPUs (AMD EPYC).", "Our DFT code, HSE06 single point with band energies (8 atoms, 5×5×5 k-mesh, bands at 2 k-points): 56 s on 16 vCPUs (AMD EPYC).", "Our DFT code, r²SCAN single point with band energies (8 atoms, 147 k-points, bands at 4 k-points): 10 s on 4 vCPUs (AMD EPYC).", "Our DFT code, r²SCAN DFPT permittivity and Born charges with their ground state (8 atoms, 75 k-points): 9.0 min on 4 vCPUs (AMD EPYC).", "Our DFT code, r²SCAN DFPT Γ-point phonons with their ground state (8 atoms, 75 k-points): 8.0 min on 16 vCPUs (AMD EPYC).", "pydefect, finite-size charge corrections, 9 runs: 2 to 4 s each on 4 vCPUs, summing to 23 s.", "Our DFT code, DD-RSH-CAM single point of the perfect supercell for the step to the valence-band top (48 atoms, 1 k-point): 66 s on 16 vCPUs (Intel Xeon).", "Our DFT code, DD-RSH-CAM single point with band edges, on the relaxed atoms, for the step to the valence-band top (8 atoms, 125 k-points): 52 s on 16 vCPUs (Intel Xeon).", "Our DFT code, DD-RSH-CAM single point with band edges for the step to the valence-band top (8 atoms, 125 k-points): 18 s on 16 vCPUs (Intel Xeon).", "Its runs, timed or not, include those on the perfect crystal, and the semilocal search for the defect's structures."]}}